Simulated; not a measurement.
{"formula": "Cu2MgMn4(PO4)6", "space_group": "P1", "property": "magnetic ground state among collinear orders", "method": {"name": "r²SCAN+U (U = 3 eV on Cu and 1.7 eV on Mn)", "program": "dft", "known_error": "On oxides and halides with a U in our tests, it told rightly whether a magnet has a net moment or is an antiferromagnet in 158 of 184, missed measured ordered moments by 0.3 μB on average, and gave an order to 10 of 11 that really have none. Its competing phases and elements may have used any of our builds. Put on one zero, their energies agreed within 0.13 meV per atom in nine of ten, but about one magnetic run in fifty ended in another state."}, "notes": ["The moments are spins alone, and a site's is that within a sphere whose radius is about 0.4 of its atom's shortest bond.", "A label such as Cu1 counts that element's sites, in the structure's order.", "In our tests on ten oxides and oxychlorides of divalent Cu, the gap in r²SCAN with a U missed measured ones by 0.4 eV on average, and was from 1.0 too narrow to 0.4 too wide.", "Where Cu is beyond divalent, the gap and the moments can be false: r²SCAN with a U gave both to LaCuO₃, whose films are paramagnetic metals (Wang et al., arXiv:2504.07369, 2025)."], "caution": "Some of these results are doubtful; see the notes after them.", "structure": {"cell": {"a": 8.134, "b": 8.134, "c": 8.655, "alpha": 112.52, "beta": 97.78, "gamma": 116.48}, "sites": [["Cu", "1a", 0.0019, -0.005, 0.003], ["Cu", "1a", 0.4931, 0.9987, 0.5129], ["Mg", "1a", 0.6052, 0.8874, 0.1128], ["Mn", "1a", 0.1076, 0.6652, 0.8316], ["Mn", "1a", 0.3563, 0.2886, 0.6768], ["Mn", "1a", 0.6307, 0.6941, 0.3444], ["Mn", "1a", 0.8833, 0.3341, 0.197], ["P", "1a", 0.0692, 0.7875, 0.5414], ["P", "1a", 0.2219, 0.4409, 0.0273], ["P", "1a", 0.4533, 0.1973, 0.2532], ["P", "1a", 0.5297, 0.7657, 0.7527], ["P", "1a", 0.7559, 0.5481, 0.9841], ["P", "1a", 0.9214, 0.2021, 0.4796], ["O", "1a", 0.0742, 0.8167, 0.729], ["O", "1a", 0.0801, 0.2959, 0.0882], ["O", "1a", 0.0762, 0.5984, 0.4255], ["O", "1a", 0.096, 0.2019, 0.5607], ["O", "1a", 0.1082, 0.5073, -0.0618], ["O", "1a", 0.2512, 0.0335, 0.1011], ["O", "1a", 0.2635, 0.9852, 0.5732], ["O", "1a", 0.2939, 0.3225, 0.9083], ["O", "1a", 0.384, 0.7679, 0.8529], ["O", "1a", 0.3964, 0.6556, 0.198], ["O", "1a", 0.4605, 0.1659, 0.417], ["O", "1a", 0.4906, 0.5436, 0.6669], ["O", "1a", 0.5051, 0.4209, 0.3057], ["O", "1a", 0.5268, 0.8318, 0.6104], ["O", "1a", 0.5965, 0.3434, 0.8081], ["O", "1a", 0.6055, 0.159, 0.179], ["O", "1a", 0.6844, 0.6808, 0.0948], ["O", "1a", 0.7296, 0.9265, 0.9185], ["O", "1a", 0.7149, 0.9934, 0.4254], ["O", "1a", 0.8456, 0.4853, 0.0985], ["O", "1a", 0.8897, 0.784, 0.4583], ["O", "1a", 0.9102, 0.6947, 0.9327], ["O", "1a", 0.9139, 0.1664, 0.2863], ["O", "1a", 0.9094, 0.3853, 0.5932]], "relaxed_in": "r²SCAN+U (U = 3 eV on Cu and 1.7 eV on Mn)", "starting_structure": "a calculated one from the Materials Project"}, "values": {"magnetic_order": "ferrimagnetic", "kind_of_order_is_decided_in_this_method": true, "net_moment_μB_per_formula_unit": 14.0, "magnetisation_T": 0.37, "site_moments_μB": {"Cu1": -0.74, "Cu2": -0.75, "Mn1": 3.26, "Mn2": 3.3, "Mn3": 3.27, "Mn4": 3.26, "O2": -0.03, "O3": 0.04, "O6": -0.04, "O7": -0.05, "O8": 0.04, "O11": -0.03, "O17": 0.03, "O18": -0.03, "O19": -0.05, "O22": -0.04, "O24": 0.03}, "list_of_orders": [{"order": "the ground state's order (spins opposed in all of the Cu2–Mn2 pairs at 3.00 Å, all of the Cu1–Mn1 pairs at 3.08 Å, all of the Cu2–Mn3 pairs at 3.11 Å, none of the Mn3–Mn4 pairs at 4.20 Å and none of the Mn1–Mn2 pairs at 4.29 Å)", "energy_meV_per_magnetic_atom": -5.4}, {"order": "spins opposed in all of the Cu2–Mn2 pairs at 3.00 Å, all of the Cu1–Mn1 pairs at 3.08 Å, all of the Cu2–Mn3 pairs at 3.11 Å, all of the Mn3–Mn4 pairs at 4.20 Å and all of the Mn1–Mn2 pairs at 4.29 Å", "energy_meV_per_magnetic_atom": -4.4}, {"order": "spins opposed in all of the Cu2–Mn2 pairs at 3.00 Å, none of the Cu1–Mn1 pairs at 3.08 Å, none of the Cu2–Mn3 pairs at 3.11 Å, all of the Mn3–Mn4 pairs at 4.20 Å and all of the Mn1–Mn2 pairs at 4.29 Å", "energy_meV_per_magnetic_atom": -2.5}, {"order": "parallel spins", "energy_meV_per_magnetic_atom": 0}]}, "ground_state": {"method": "r²SCAN+U", "program": "dft", "energy_above_hull_meV_per_atom": 61}, "notes_on_the_results": {"notes": ["By their coarse meshes of k-points, the list's energies can be several meV off.", "The crystal's relaxation moved far from the starting structure.", "Spins are opposed in all of the Cu2–Mn2 pairs at 3.00 Å and in all of the Cu1–Mn1 pairs at 3.08 Å.", "This is the lowest state found from 67 collinear starts. The list's distances and energies, per Cu or Mn atom, are from rougher runs with fewer k-points, on the structure relaxed from parallel spins. With the full k-points, and relaxed only where that promised a gain, this state lies 5.4 meV per Cu or Mn atom below parallel spins. Relaxing this order promised next to no gain, so its structure is the one to which the parallel start relaxed. The list leaves out further states, from −2.5 up.", "The electrons with a U may settle in several states, and this is the lowest that a search found in this cell."]}}